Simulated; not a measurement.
{"formula": "Rb2Zn3S4", "space_group": "Ibam", "property": "Bader charges", "method": {"name": "r²SCAN, with Bader's analysis of the density", "program": "our DFT code", "known_error": "In our tests on over 100 crystals, our DFT code's and VASP's mean charges of an element differed by 0.01 e in the median, and by about 0.3 e at most, in perchlorates, where our DFT code's match a calculation with all the electrons."}, "notes": ["A Bader charge is not an oxidation state: in a salt it's usually smaller, and in an alloy it also counts how the atoms share the space.", "Our own script averages the atoms' charges, and gives any maximum of the density on a bond between two like atoms of a non-metal or metalloid to those atoms.", "The remaining notes are on the crystal's structure and ground state.", "The gap in r²SCAN is typically 20 to 30% too narrow, by our tests."], "structure": {"cell": {"a": 5.747, "b": 11.108, "c": 13.54}, "sites": [["Rb", "8j", 0.2337, 0.379, 0], ["Zn", "4a", 0, 0, 0.25], ["Zn", "8g", 0, 0.2754, 0.25], ["S", "16k", 0.2218, 0.1326, 0.1517]], "relaxed_in": "r²SCAN", "starting_structure": "a calculated one from the Materials Project"}, "values": {"mean_charges_e": {"Rb": 0.83, "Zn": 0.92, "S": -1.11}, "mean_basin_volumes_Å3": {"Rb": 27.1, "Zn": 13.2, "S": 30.6}}, "ground_state": {"method": "r²SCAN", "program": "our DFT code", "energy_above_hull_meV_per_atom": 0, "magnetic_order": "none"}, "run_times": {"this_property": ["Our DFT code, r²SCAN single point with Bader charges (18 atoms, 135 k-points): 12 s on 16 vCPUs (AMD EPYC)."]}}